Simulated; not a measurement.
{"formula": "NiPaSn2S5", "space_group": "Cmc2_1", "property": "relaxed structure and formation energy", "method": {"name": "r²SCAN+rVV10", "program": "dft", "known_error": "On compounds of Pa to Cm in our tests, with or without rVV10, it missed over 50 measured formation enthalpies by 0.07 to 0.08 eV per atom and 147 volumes by 2.2% on average. Its competing phases and elements may have used any of our builds. Put on one zero, their energies agreed within 0.13 meV per atom in nine of ten, but about one magnetic run in fifty ended in another state."}, "notes": ["A learned potential took the relaxation's first steps, and DFT finished it. No distortion of lower symmetry was looked for, except any that an order of spins or orbitals brings, so the crystal may be unstable against one.", "The values with spin–orbit coupling rest on a further run, with no atom moved and the spins started along c. All the others leave it out. With Pa to Cm we haven't tested the coupling's effect on the formation energy against measurement, and it can differ much between functionals and between programs.", "The hull is built from a list of measured and predicted phases of these elements, in the same method. Most of those were relaxed by a learned potential and then loosely by DFT, which in a few left the potential's cell as it was.", "In our tests the cohesive energies of 22 transition metals missed by 0.4 eV per atom on average, and a compound carries its elements' errors in proportion.", "In our tests the cohesive energies of Th to Cm missed by up to 1 eV per atom.", "A label such as Sn1 counts that element's sites, in the structure's order.", "Our list of phases has no other structure of this formula, so none was compared.", "Few compounds of Pa have been made, so a missing competing phase is likelier than usual.", "Protactinium has no stable isotope, so this crystal is radioactive.", "Its gap is called direct or indirect in the zone of the magnetic cell, which is twice as large as the crystal's primitive cell and folds its bands.", "r²SCAN+rVV10 can choose the wrong magnetic order, or give one to a crystal that really has none."], "caution": "Some of these results are doubtful; see the notes after them.", "values": {"formation_energy_eV_per_atom": -0.923, "energy_above_hull_meV_per_atom": 78, "cohesive_energy_eV_per_atom": 4.71, "band_gap_eV": 0.3, "gap_is_direct": true, "least_direct_gap_eV": 0.3, "density_g_per_cm3": 5.39, "volume_Å3_per_atom": 23.52, "magnetic_order": "antiferromagnetic", "kind_of_order_is_decided_in_this_method": true, "net_moment_μB_per_formula_unit": 0.0, "formation_energy_with_spin_orbit_eV_per_atom": -0.924, "band_gap_with_spin_orbit_eV": 0.27, "dimensions_of_bonding": 1, "is_polar": true, "nearest_neighbours_Å": {"Ni–S": 2.25, "Pa–S": 2.62, "Sn–S": 2.62}, "neighbours": {"Ni": "4 S (1 at 2.25, 2 at 2.27 and 1 at 2.29 Å) and 2 Pa at 3.12 Å [NiS₄ tetrahedron, angles 102 to 122°]", "Pa": "6 S at 2.62 to 2.70 Å and 2 Ni at 3.12 Å [PaS₆ octahedron, angles 84 to 98°]", "Sn1 and Sn2": "5 S (3 at 2.62 to 2.77 and 2 at 3.23 to 3.32 Å) [more S from 3.48 Å]", "S1": "1 Ni at 2.29 Å and 4 Sn (2 at 2.62 and 2 at 3.23 Å)", "S2": "4 Sn (2 at 2.68 and 2 at 3.32 Å) and 1 Pa at 2.68 Å", "S3": "2 Pa at 2.70 Å and 1 Sn at 2.76 Å", "S4": "1 Ni at 2.25 Å and 2 Pa at 2.65 Å", "S5": "2 Ni at 2.27 Å (122° apart), 1 Pa at 2.62 Å and 1 Sn at 2.77 Å"}, "shortest_distances_of_other_pairs_Å": {"Ni–Sn": 3.41, "Ni–Ni": 3.96, "Pa–Pa": 3.96, "Sn–Sn": 3.96, "Pa–Sn": 3.99}, "lowest_mixture_of_other_formulas": [{"formula": "SnS", "space_group": "Pnma", "share_of_atoms": 0.444, "formation_energy_eV_per_atom": -0.522, "structure_is_from": "the Materials Project"}, {"formula": "Ni3Pa6S14", "space_group": "P3", "share_of_atoms": 0.319, "formation_energy_eV_per_atom": -1.648, "structure_is_from": "Alexandria"}, {"formula": "NiPa2S6", "space_group": "P2_1/c", "share_of_atoms": 0.125, "formation_energy_eV_per_atom": -1.493, "structure_is_from": "Alexandria"}, {"formula": "NiS", "space_group": "P6_3/mmc", "share_of_atoms": 0.111, "formation_energy_eV_per_atom": -0.506}], "energy_above_that_mixture_meV_per_atom": 78}, "structure": {"cell": {"a": 3.961, "b": 16.986, "c": 12.587}, "sites": [["Ni", "4a", 0, 0.0747, 0], ["Pa", "4a", 0, 0.3066, 0.3945], ["Sn", "4a", 0, 0.363, 0.7409], ["Sn", "4a", 0, 0.4205, 0.0734], ["S", "4a", 0, 0.0019, 0.1535], ["S", "4a", 0, 0.1489, 0.3835], ["S", "4a", 0, 0.2008, 0.7494], ["S", "4a", 0, 0.2046, 0.033], ["S", "4a", 0, 0.459, 0.4246]], "relaxed_in": "r²SCAN+rVV10", "before_relaxation": {"source": "a calculated one from the Alexandria database", "space_group": "Cmc2_1", "cell": {"a": 3.926, "b": 17.38, "c": 13.32}, "sites": [["Ni", "4a", 0, 0.0773, 0], ["Pa", "4a", 0, 0.3065, 0.3951], ["Sn", "4a", 0, 0.354, 0.7415], ["Sn", "4a", 0, 0.4293, 0.066], ["S", "4a", 0, 0.0086, 0.1474], ["S", "4a", 0, 0.1517, 0.3791], ["S", "4a", 0, 0.1972, 0.7551], ["S", "4a", 0, 0.206, 0.0281], ["S", "4a", 0, 0.4553, 0.4222]]}}, "notes_on_the_results": {"notes": ["Through its 4 S, Ni shares edges with 2 Pa and 2 Sn, and corners with 2 Ni (Ni–S–Ni 122°) and 2 Sn. Through its 6 S, Pa shares edges with 2 Ni, 2 Pa and 2 Sn, and corners with 3 Sn. Through its 5 S, Sn1 shares edges with 2 Pa and 4 Sn, and corners with 2 Ni and 4 Sn (Sn–S–Sn 154 to 166°). Through its 5 S, Sn2 shares edges with 2 Ni and 4 Sn, and corners with 3 Pa and 4 Sn (Sn–S–Sn 154 to 166°).", "The strongest bonds, judged by their lengths, form chains, and the shortest contact between those is Sn–S at 3.23 Å.", "The formation energy is relative to ferromagnetic fcc Ni, tetragonal Pa, grey Sn and orthorhombic S₈.", "Against the structure on which the magnetic orders were first compared, the lowest one's relaxation strains the crystal by up to 1.6% and shifts atoms by up to 0.10 Å.", "Spin–orbit coupling changes the gap by at most a third, and on average narrows the direct gaps by under a third of the least one, so the bands are taken not to be inverted by it. Its band edges weren't searched for again with spin–orbit coupling, so its gap with that may be too wide.", "Calculated moments can open a gap as narrow as this crystal's in one that is really a metal, as r²SCAN's do in TaSe₂, though a real gap may also be wider."]}, "run_times": {"relaxation_and_ground_state": ["The learned potential PET-OMat, first guess at the structure, which DFT may not use (18 atoms): 10 s on 4 vCPUs (AMD EPYC).", "r²SCAN+rVV10 single point (18 atoms, 24 k-points, spin-polarised): 39 s on 4 vCPUs (Intel Xeon).", "r²SCAN+rVV10 single point, 10 runs (light settings): from 16 s (18 atoms, 96 k-points) to 2.5 min (36 atoms, 48 k-points, spin-polarised) on 16 vCPUs (Intel Xeon), summing to 9.3 min.", "r²SCAN+rVV10 relaxation, 4 runs (spin-polarised): from 73 s (36 atoms, 48 k-points, 2 steps) to 2.6 min (18 atoms, 240 k-points, 7 steps) on 16 vCPUs (Intel Xeon), summing to 7.6 min.", "r²SCAN+rVV10 single point with band energies, 3 runs (36 atoms, spin-polarised): from 36 s (20 k-points, bands at 12 k-points) to 3.2 min (48 k-points, bands at 87 k-points) on 16 vCPUs (Intel Xeon), summing to 5.3 min.", "r²SCAN+rVV10+SOC single point with band energies (36 atoms, 20 k-points, bands at 12 k-points): 2.1 min on 16 vCPUs (Intel Xeon).", "Together these used 6.5 vCPU-hours."]}}